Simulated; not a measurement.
{"formula": "CsRb2UBr6", "space_group": "P2_1/c", "property": "relaxed structure and formation energy", "method": {"name": "r²SCAN+U (U = 1 eV on uranium)", "program": "dft", "known_error": "On oxides and halides of Ce and uranium in our tests, it missed measured formation enthalpies by 0.04 eV per atom on average."}, "notes": ["A learned potential took the relaxation's first steps, and DFT finished it. No distortion of lower symmetry was looked for, except any that an order of spins or orbitals brings, so the crystal may be unstable against one.", "The values with spin–orbit coupling rest on a further run, with no atom moved and the spins started along c. All the others leave it out.", "The hull is built from a list of measured and predicted phases of these elements, in the same method. Most of those were relaxed by a learned potential and then loosely by DFT, which in a few left the potential's cell as it was.", "The energies of the metals with a U, and of O₂, F₂ and Cl₂, each have a shift that is fitted to measured formation enthalpies.", "A label such as Br1 counts that element's sites, in the structure's order.", "The formation energy is relative to bcc Cs, bcc Rb, uranium's fitted energy and solid Br₂.", "Our list of phases has no other structure of this formula, so none was compared.", "The moments on uranium are the spins alone, without the orbital moment, which opposes the spin and is usually as large or larger. The real moments on uranium, and their order, may be quite different, or they may vanish.", "Uranium has no stable isotope, so this crystal is radioactive.", "The formation energy isn't corrected for spin–orbit coupling.", "In our tests on UO₂, CeO₂ and CeF₃, the gap in r²SCAN+U was about 1 to 3 eV too narrow (against the measured gaps in Chen and Kaltsoyannis, J. Phys. Chem. C 126, 11426, 2022; Lukens et al., Chemical Science, 2023; and Itoh et al., Journal of Luminescence, 2009).", "With spin–orbit coupling a gap in r²SCAN+U is usually too narrow, so it needn't be nearer the real one than the gap without.", "r²SCAN+U can choose the wrong magnetic order, or give one to a crystal that really has none."], "caution": "Some of these results are doubtful; see the notes after them.", "structure": {"cell": {"a": 8.211, "b": 9.014, "c": 13.761, "beta": 122.38}, "sites": [["Cs", "2a", 0, 0, 0], ["Rb", "4e", 0.2029, 0.0753, 0.733], ["U", "2d", 0.5, 0, 0.5], ["Br", "4e", 0.1596, 0.1659, 0.4518], ["Br", "4e", 0.2516, 0.7356, 0.4033], ["Br", "4e", 0.4239, 0.0852, 0.2741]], "relaxed_in": "r²SCAN+U (U = 1 eV on uranium)", "before_relaxation": {"source": "a calculated one from the Alexandria database", "space_group": "P2_1/c", "cell": {"a": 8.331, "b": 8.91, "c": 14.579, "beta": 124.47}, "sites": [["Cs", "2a", 0, 0, 0], ["Rb", "4e", 0.2144, 0.0777, 0.7458], ["U", "2d", 0.5, 0, 0.5], ["Br", "4e", 0.1548, 0.1729, 0.4353], ["Br", "4e", 0.2585, 0.7284, 0.4152], ["Br", "4e", 0.4231, 0.0653, 0.2815]]}}, "values": {"formation_energy_eV_per_atom": -1.95, "energy_above_hull_meV_per_atom": 26, "band_gap_eV": 2.52, "gap_is_direct": true, "least_direct_gap_eV": 2.52, "density_g_per_cm3": 3.94, "volume_Å3_per_atom": 43.01, "magnetic_order": "ferromagnetic", "kind_of_order_is_decided_in_this_method": false, "net_moment_μB_per_formula_unit": 3.0, "band_gap_with_spin_orbit_eV": 2.25, "dimensions_of_bonding": 3, "is_polar": false, "nearest_neighbours_Å": {"U–Br": 2.92, "Rb–Br": 3.44, "Cs–Br": 3.49}, "neighbours": {"Cs": "6 Br (2 at 3.49, 2 at 3.59 and 2 at 3.67 Å) [CsBr₆ octahedron, angles 76 to 104°]", "Rb": "7 Br at 3.44 to 3.97 Å", "U": "6 Br (2 at 2.92, 2 at 2.93 and 2 at 2.95 Å) [UBr₆ octahedron]", "Br1": "1 U at 2.92 Å, 3 Rb (1 at 3.46, 1 at 3.78 and 1 at 3.97 Å) and 1 Cs at 3.49 Å", "Br2": "1 U at 2.95 Å, 2 Rb at 3.54 and 3.59 Å and 1 Cs at 3.67 Å", "Br3": "1 U at 2.93 Å, 2 Rb at 3.44 and 3.45 Å and 1 Cs at 3.59 Å"}, "lowest_mixture_of_other_formulas": [{"formula": "Rb2UBr5", "space_group": "Pnma", "share_of_atoms": 0.533, "formation_energy_eV_per_atom": -1.958, "structure_is_from": "the Materials Project"}, {"formula": "Cs3UBr6", "space_group": "P2_1/c", "share_of_atoms": 0.333, "formation_energy_eV_per_atom": -2.001, "structure_is_by_analogy": true}, {"formula": "RbBr", "space_group": "Fm-3m", "share_of_atoms": 0.133, "formation_energy_eV_per_atom": -1.989, "structure_is_from": "the Materials Project"}], "energy_above_that_mixture_meV_per_atom": 26}, "notes_on_the_results": {"notes": ["The magnetic order is undecided, since the lowest states are too close to rank with confidence. The spins lie 8.2 Å or more apart and hardly couple, so they would be paramagnetic at all but the lowest temperatures.", "Occupations of the f shells' natural orbitals, out of 1 for each spin, with U = 1 eV on uranium: U, majority 1.00 × 3, 0.04 × 3, 0.00 and minority 0.03 × 3, 0.01 × 3, 0.00. These 5f orbitals are found without spin–orbit coupling, which would mix them, so the real states are combinations of them.", "The electrons with a U may settle in several states, and this is the lowest that a search found in this cell.", "The band gap is direct, at Γ. Both edges of the gap belong to the majority spin."]}, "run_times": {"relaxation_and_ground_state": ["The learned potential PET-OMat, first guess at the structure, which DFT may not use (20 atoms): 8 s on 4 vCPUs (Intel Xeon).", "r²SCAN+U single point, 6 runs (20 atoms): from 45 s (8 k-points, spin-polarised, light settings) to 18 min (12 k-points, spin-polarised) on 4 vCPUs (Intel Xeon), summing to 25 min.", "r²SCAN+U single point, 8 runs (spin-polarised, light settings): from 29 s (20 atoms, 12 k-points) to 1.9 min (40 atoms, 8 k-points) on 16 vCPUs (Intel Xeon), summing to 8.2 min.", "r²SCAN+U search for the lowest filling of the orbitals, 2 runs (20 atoms, 4 k-points, spin-polarised, light settings): 70 s to 3.0 min each on 4 vCPUs (Intel Xeon).", "r²SCAN+U relaxation, 4 runs (spin-polarised): from 3.3 min (20 atoms, 54 k-points, 2 steps) to 5.8 min (40 atoms, 24 k-points, 2 steps) on 16 vCPUs, summing to 18 min.", "r²SCAN+U single point with band energies, 3 runs (20 atoms, spin-polarised): from 34 s (48 k-points, bands at 15 k-points) to 2.0 min (48 k-points, bands at 55 k-points) on 16 vCPUs, summing to 3.2 min.", "r²SCAN+U+SOC single point with band energies (20 atoms, 8 k-points, bands at 15 k-points): 4.5 min on 16 vCPUs (Intel Xeon).", "r²SCAN+U+SOC single point with band energies (20 atoms, 8 k-points, with a search for the band edges over many further k-points): 22 min on 32 vCPUs (Intel Xeon).", "Together these used 22 vCPU-hours."]}}